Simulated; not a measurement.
{"formula": "CaAu5", "space_group": "F-43m", "property": "electric field gradients and quadrupole couplings", "method": {"name": "r²SCAN", "program": "our DFT code", "known_error": "These runs use's own PAW data, which differ from the ground state's."}, "notes": ["The gradients are for atoms at rest. Vzz is the tensor's principal value of largest size. A coupling is the size of eQVzz/h, for the isotope's tabulated quadrupole moment Q (Stone, IAEA, INDC(NDS)-0833, 2021). A site's number counts its element's sites in the structure's order.", "Spin–orbit coupling is left out, which can move the gradients at and beside Au. In our tests it moved some heavy elements' by next to nothing, and Bi's in Bi₂Se₃ by over half."], "caution": "The crystal's structure or ground state is in some doubt; see the notes after the results.", "values": {"sites": {"Ca": {"Vzz_1e21_V_per_m2": 0.0}, "Au1": {"Vzz_1e21_V_per_m2": 0.0}, "Au2": {"Vzz_1e21_V_per_m2": -29.2, "asymmetry": 0.0, "Vzz_axis": "along ⟨111⟩", "isotope": "197Au", "quadrupole_coupling_size_MHz": 387, "highest_NQR_line_MHz": 193}}}, "structure": {"cell": {"a": 7.794}, "sites": [["Ca", "4a", 0, 0, 0], ["Au", "4c", 0.25, 0.25, 0.25], ["Au", "16e", 0.6247, 0.6247, 0.6247]], "relaxed_in": "r²SCAN", "starting_structure": "a calculated one from the Materials Project"}, "ground_state": {"method": "r²SCAN", "program": "our DFT code", "energy_above_hull_meV_per_atom": 1, "magnetic_order": "none"}, "notes_on_the_results": {"notes": ["By Löwdin's projections in our DFT code, Au2's d orbitals hold 9.72 electrons, and dxy + dx²−y² − (dxz + dyz)/2 − dz² is +0.05, with z along the axis of Vzz. These counts move charge from anions to cations, so they compare only between sites with like neighbours, and to about 0.03 electron. A positive imbalance makes Vzz more positive, but uneven p orbitals, which aren't counted, often outweigh it.", "The gradient at Au2 is less sure than the known error says. Those of linear gold(I) were 11 to 38% too small, and those of square-planar gold(III) up to 1.9 mm/s off, most of all where the measured one is near zero.", "The remaining notes are on the crystal's structure and ground state.", "Only estimates put some other structures of this formula higher, so one may still be lower. They rest partly on a stored DFT result in VASP's r²SCAN+rVV10, shifted by a fit to the scale of our DFT code's r²SCAN, and partly on a structure that a learned potential relaxed, and DFT didn't."]}, "run_times": {"this_property": ["Our DFT code, r²SCAN single point with electric field gradients (6 atoms, 15×15×15 k-mesh): 35 s on 4 vCPUs (Intel Xeon).", "Our DFT code, r²SCAN single point with electric field gradients on a coarser k-mesh as a check (6 atoms, 12×12×12 k-mesh): 56 s on 4 vCPUs (Intel Xeon).", "Our DFT code, r²SCAN single point (6 atoms, 9×9×9 k-mesh): 13 s on 4 vCPUs (Intel Xeon).", "Together these used 6.9 vCPU-minutes."]}}